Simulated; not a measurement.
{"formula": "Sr3Cu11", "space_group": "Immm", "property": "electric field gradients and quadrupole couplings", "method": {"name": "r²SCAN", "program": "dft", "known_error": "In our tests on 74 crystals, 83 quadrupole couplings of various elements lay typically 10% from the measured ones, and within 25% four times in five, though small ones can be far off."}, "notes": ["The gradients are for atoms at rest. Vzz is the tensor's principal value of largest size. A coupling is the size of eQVzz/h, for the isotope's tabulated quadrupole moment Q (Stone, IAEA, INDC(NDS)-0833, 2021). A site's number counts its element's sites in the structure's order."], "caution": "Some of these results are doubtful; see the notes after them.", "values": {"sites": {"Sr1": {"Vzz_1e21_V_per_m2": -7.99, "asymmetry": 0.3, "isotope": "87Sr", "quadrupole_coupling_size_MHz": 58.9, "highest_NQR_line_MHz": 9.75}, "Sr2": {"Vzz_1e21_V_per_m2": -5.12, "asymmetry": 0.79, "isotope": "87Sr", "quadrupole_coupling_size_MHz": 37.7, "highest_NQR_line_MHz": 5.96}, "Cu1": {"Vzz_1e21_V_per_m2": -6.04, "asymmetry": 0.22, "Vzz_axis": "along b", "isotope": "63Cu", "quadrupole_coupling_size_MHz": 32.1, "highest_NQR_line_MHz": 16.2}, "Cu2": {"Vzz_1e21_V_per_m2": 3.52, "asymmetry": 0.19, "Vzz_axis": "along b", "isotope": "63Cu", "quadrupole_coupling_size_MHz": 18.7, "highest_NQR_line_MHz": 9.41}, "Cu3": {"Vzz_1e21_V_per_m2": 5.1, "asymmetry": 0.25, "Vzz_axis": "at 80° to its shortest bond (to Cu)", "isotope": "63Cu", "quadrupole_coupling_size_MHz": 27.1, "highest_NQR_line_MHz": 13.7}, "Cu4": {"Vzz_1e21_V_per_m2": 5.73, "asymmetry": 0.18, "Vzz_axis": "along b", "isotope": "63Cu", "quadrupole_coupling_size_MHz": 30.5, "highest_NQR_line_MHz": 15.3}}}, "structure": {"cell": {"a": 4.127, "b": 9.976, "c": 12.256}, "sites": [["Sr", "2a", 0, 0, 0], ["Sr", "4i", 0, 0, 0.307], ["Cu", "2d", 0.5, 0, 0.5], ["Cu", "4h", 0, 0.2218, 0.5], ["Cu", "8l", 0, 0.283, 0.1038], ["Cu", "8l", 0, 0.2939, 0.3044]], "relaxed_in": "r²SCAN", "starting_structure": "a calculated one from the Alexandria database"}, "ground_state": {"method": "r²SCAN", "program": "dft", "energy_above_hull_meV_per_atom": 40, "magnetic_order": "none"}, "notes_on_the_results": {"notes": ["By Löwdin's projections, Cu1's d orbitals hold 9.80 electrons, and dxy + dx²−y² − (dxz + dyz)/2 − dz² is +0.02, with z along the axis of Vzz; Cu3's d orbitals hold 9.78 electrons, and dxy + dx²−y² − (dxz + dyz)/2 − dz² is −0.02, with z along the axis of Vzz; Cu4's d orbitals hold 9.79 electrons, and dxy + dx²−y² − (dxz + dyz)/2 − dz² is −0.02, with z along the axis of Vzz. These counts move charge from anions to cations, so they compare only between sites with like neighbours, and to about 0.03 electron. A positive imbalance makes Vzz more positive, but uneven p orbitals, which aren't counted, often outweigh it.", "At Sr1 and Sr2, a coarser mesh of k-points may change the gradient by up to a quarter, or by 0.04 × 10²¹ V/m² where it is small."]}, "run_times": {"this_property": ["r²SCAN single point with electric field gradients, 2 runs (14 atoms): 16 s (375 k-points) and 26 s (768 k-points) on 16 vCPUs (AMD EPYC).", "r²SCAN single point (14 atoms, 375 k-points): 26 s on 16 vCPUs (AMD EPYC).", "Together these used 18 vCPU-minutes."]}}